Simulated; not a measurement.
{"formula": "CuC2N3", "space_group": "Cmcm", "property": "point defect", "of": {"defect": "Mg on Cu's site"}, "method": {"name": "HSE06 supercell at one k-point, with the atoms held where r²SCAN+rVV10 left them after a search in PBEsol, and corrected for its size", "program": "VASP 6.6.1, with our DFT code for the band gap and the permittivities, and pydefect 0.10.1 for the correction", "known_error": "Twenty donors' levels were 0.13 eV from measured ones on average, but the eight deeper than 0.1 eV were 0.3 off and the worst 1.2."}, "notes": ["Charges from +1 to −1 were calculated, in a supercell of 108 atoms whose images lie 10.1 Å apart. There, at one mean-value k-point, away from Γ, VASP relaxed eight defect structures with PBEsol, and then, with r²SCAN+rVV10, the best at each charge that the defect held. A relaxation stops, often at its first step in the second functional, once it is predicted to gain under 4 meV more in the first or 8 meV in the second, and that gain is counted. One that runs out of steps may have up to 50 meV left. The size correction (after Kumagai and Oba) uses a static permittivity of 4.1 to 8.4 by axis.", "Only the nearest neighbours are listed, so longer bonds may be left out.", "The remaining notes are on the crystal's structure and ground state.", "The gap in r²SCAN+rVV10 is typically 20 to 30% too narrow, by our tests."], "caution": "Some of these results are doubtful; see the notes after them.", "values": {"host_band_gap_eV": 3.4, "stable_charges": [1, 0], "transition_levels": [{"charges": "+1/0", "above_valence_band_eV": 3.22, "below_conduction_band_eV": 0.18, "kind": "shallow donor"}]}, "structure": {"cell": {"a": 3.37, "b": 5.791, "c": 15.611}, "sites": [["Cu", "4a", 0, 0, 0], ["C", "8f", 0, 0.1842, 0.1767], ["N", "4c", 0, 0.2846, 0.25], ["N", "8f", 0, 0.1197, 0.1059]], "relaxed_in": "r²SCAN+rVV10", "starting_structure": "a calculated one from the Materials Cloud three-dimensional crystals database, as copied in the data set Massive Atomic Diversity"}, "ground_state": {"method": "r²SCAN+rVV10", "program": "our DFT code", "energy_above_hull_meV_per_atom": 346, "magnetic_order": "none"}, "notes_on_the_results": {"notes": ["VASP then ran HSE06 on three of the defect's structures and on the perfect cell, with the atoms held. Those are the states that were stable in r²SCAN or might become so, and the hybrid hasn't tested any other charge. The valence-band top is the perfect cell's highest level, moved by r²SCAN's step from its k-point to the true top, and the gap of 3.4 eV is HSE06's by our DFT code.", "As the Fermi level rises through the gap, the defect's charge goes from +1 to 0. (+1/0) is shallow: no deeper state of its electron was found, and a hydrogen-like model with a calculated band mass of 0.37 free-electron masses binds it by roughly 0.18 eV. No negative state was found to be stable in the gap (though the crossing (+1/−1) lies only 0.19 eV inside the conduction band).", "Counting from the valence-band top, the study from r²SCAN+rVV10's energies, in the same gap, has (+1/0) at 3.17 eV; (0/−1) at 3.30 eV.", "At a charge of +1, it has 4 N at 1.96 to 2.21 Å, where Cu had 2 N at 1.79 Å, and lies 1.1 Å off the site.", "A shallow level's depth isn't the hybrid's own, since the model takes its mass and permittivity from the study in r²SCAN. HSE06 often makes so wide a gap too narrow, by a few tenths of an eV or, in the widest, by over 2 eV, so levels may lie further from one edge or both than is given, and one just inside the true gap may be missed."]}, "run_times": {"this_property": ["Our DFT code, r²SCAN single point, 2 runs (12 atoms): 7 s (288 k-points) and 9 s (60 k-points) on 4 vCPUs.", "Our DFT code, r²SCAN single point with band energies, 3 runs (12 atoms): from 5 s (60 k-points, bands at 12 k-points) to 13 s (60 k-points, bands at 106 k-points) on 4 vCPUs (Intel Xeon 6975P-C), summing to 28 s.", "Our DFT code, HSE06 single point with band energies (12 atoms, 60 k-points, bands at 2 k-points): 10 min on 16 vCPUs (AMD EPYC).", "Our DFT code, r²SCAN DFPT Γ-point phonons, permittivity and Born charges with their ground state (12 atoms, 128 k-points, further k-points of its own for the field's response): 2.3 min on 4 vCPUs (Intel Xeon Platinum 8488C).", "pydefect, finite-size charge corrections, 9 runs: 2 to 4 s each on 4 vCPUs, summing to 24 s.", "Its runs, timed or not, include those on the perfect crystal, and the semilocal search for the defect's structures."]}}